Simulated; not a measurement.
{"formula": "Rb2Pu2HfSe6", "space_group": "C2/m", "property": "refractive index and optical absorption", "method": {"name": "r²SCAN+rVV10 by independent particles, moved to HSE06's gap, without excitons, local fields, phonons or spin–orbit coupling", "program": "dft", "known_error": "We have no test on magnets, and in our tests on 54 other crystals with direct gaps over 1.2 eV, it missed the refractive index measured below the gap by 3% on average."}, "notes": ["Spin–orbit coupling, which is left out, splits a partly filled f shell, and may change the gap and this spectrum markedly.", "The onsets share the error of HSE06's gap. We have no test on such magnets, and in our tests on four magnetic dioxides of actinides HSE06 missed the measured gap by 0.3 eV on average.", "The remaining notes are on the crystal's structure and ground state.", "A partly filled 5f shell has several states in r²SCAN, and a calculation can end in one that is up to 0.1 eV per atom above the lowest, with another gap and another ranking of the magnetic orders.", "r²SCAN puts the filled 5f levels of plutonium too high and the empty ones too low, so the real gap may be much wider than r²SCAN's.", "r²SCAN+rVV10 can choose the wrong magnetic order, or give one to a crystal that really has none."], "caution": "Some of these results are doubtful; see the notes after them.", "structure": {"cell": {"a": 7.228, "b": 12.284, "c": 8.369, "beta": 107.25}, "sites": [["Rb", "4g", 0, 0.1726, 0], ["Pu", "4h", 0, 0.3332, 0.5], ["Hf", "2c", 0, 0, 0.5], ["Se", "4i", 0.2419, 0, 0.3087], ["Se", "8j", 0.223, 0.1546, 0.6933]], "relaxed_in": "r²SCAN+rVV10", "starting_structure": "a calculated one from the Alexandria database"}, "values": {"refractive_index_at_long_wavelengths": 2.3, "electronic_permittivity": 5.29, "refractive_index_at_589_nm": 2.5, "refractive_index_at_589_nm_by_polarisation": {"nearly perpendicular to the ab plane": 2.18, "at 4° from a": 2.61, "along b": 2.68}, "birefringence_at_long_wavelengths": 0.306, "birefringence_at_589_nm": 0.503, "abbe_number": null, "onset_of_direct_absorption_at_1_per_μm_eV": 2.41, "onset_above_band_gap_eV": 0.8, "onset_of_direct_absorption_at_10_per_μm_eV": 2.63, "direct_absorption_at_589_nm_per_μm": 0, "efficiency_of_an_ideal_solar_cell_0.5_μm_thick_by_direct_absorption_percent": 9.5}, "ground_state": {"method": "r²SCAN+rVV10", "program": "dft", "energy_above_hull_meV_per_atom": 9, "magnetic_order": "ferromagnetic", "kind_of_order_is_decided_in_this_method": false}, "notes_on_the_results": {"notes": ["Every transition is moved up by 1.57 eV, which makes the least direct gap 2.15 eV, as in HSE06. The band gap in HSE06 is 1.61 eV, and without phonons nothing is absorbed between the two.", "The transition across r²SCAN+rVV10's least direct gap, at Γ, is forbidden or nearly so: its Kane energy 2|p|²/m is under 0.01 eV. The first transition at that point whose mean Kane energy is 1 eV or more lies 1.89 eV higher.", "Some polarisation reaches 1 per μm at 2.40 eV, and at 2.95 eV all of them do, a spread of 0.55 eV. The first polarisation lies along b and the last at 7° from c, 90° apart.", "Up to 9 eV, the mean ε₂, smoothed by 0.1 eV, has peaks of 3.3 at 3.5 eV and 7.3 at 4.8 eV.", "The mean index rises by 0.2574 from 656 to 486 nm, for an Abbe number of 5.8, which doesn't count, since the crystal absorbs at or near those wavelengths.", "Sunlight (AM1.5G) offers 25.2 mA/cm² above the band gap of 1.61 eV, of which a film 500 nm thick on a mirror, with no reflection at its front, absorbs 8.1 by direct transitions. With only the radiative loss of a perfect absorber with that gap, a film's efficiency would be 9.5%. With so indirect a gap a real film also absorbs with a phonon's help, as silicon does, and could be far more efficient. That is as uncertain as the absorption near the edge.", "The shift exceeds the gap that it corrects, so the strength of the absorption near the edge is uncertain. Where that absorption is strong, the index is uncertain too, even at long wavelengths. In a magnet one shift for all transitions is crude, and those within an ion's own shell, which colour many such crystals, are missing. With Pu, spin–orbit coupling could lower the edge by anything from almost nothing to about 1.2 eV, and no value from this spectrum is corrected for that. If p, d or f levels of Pu form a band edge, spin–orbit coupling mixes them, which can brighten a weak or forbidden transition, though not one that parity forbids, and can shrink the spread between polarisations. r²SCAN+rVV10 misplaces the f levels of Pu, so the transitions from or to them are unreliable.", "The remaining notes are on the crystal's structure and ground state.", "The ground state's moments on plutonium are the spins alone, without the orbital moments that spin–orbit coupling brings. The real moments on plutonium, and their order, may be quite different, or they may vanish.", "The magnetic order is undecided, since the lowest states are too close to rank with confidence."]}, "run_times": {"this_property": ["HSE06 single point with band energies, 2 runs (11 atoms, 3×3×3 k-mesh, bands at 6 k-points, spin-polarised): 7.3 to 11 min each on 16 vCPUs (Intel Xeon).", "PBEsol+U single point, 2 runs (11 atoms, 8 k-points, spin-polarised): 19 to 45 s each on 4 vCPUs (Intel Xeon).", "PBEsol+U search for the lowest filling of the orbitals (11 atoms, 8 k-points, spin-polarised, light settings): 3.5 min on 4 vCPUs (Intel Xeon).", "r²SCAN+rVV10 single point with independent-particle optics, 2 runs (11 atoms, 144 k-points, spin-polarised): 2.7 min (1 k-point for the optics, 48 empty bands) and 27 min (91 empty bands, k·p interpolation between the k-points) on 16 vCPUs (Intel Xeon).", "Together these used 13 vCPU-hours."]}}